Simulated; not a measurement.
{"formula": "AgHI2", "space_group": "Pccm", "property": "refractive index and optical absorption", "method": {"name": "r²SCAN+rVV10 by independent particles, moved to HSE06's gap, without excitons, local fields, phonons or spin–orbit coupling", "program": "dft", "known_error": "In our tests on 54 crystals with direct gaps over 1.2 eV, it missed the refractive index measured below the gap by 3% on average, while Abbe numbers were about a quarter too high, and absorption near the edge was often only half the measured."}, "notes": ["Local fields would lower the index and the absorption most for light polarised perpendicular to its layers. In our tests on four layered semiconductors, that index less the one within the layers was 0.2 to 0.6 too high, so a large birefringence may be half the real one, and a small one many times too small or of the wrong sign. If p, d or f levels of I form a band edge, spin–orbit coupling mixes them, which can shrink the spread between polarisations.", "The onsets share the error of HSE06's gap. In our tests on 80 compounds of Cu or Ag, HSE06 missed the measured gap by 0.35 eV on average, and was usually too narrow.", "The remaining notes are on the crystal's structure and ground state.", "r²SCAN+rVV10 puts Cu's and Ag's filled d levels too high, so such a compound's gap is typically 1 to 2 eV too narrow, and can close.", "With spin–orbit coupling a gap in r²SCAN+rVV10 is usually too narrow, so it needn't be nearer the real one than the gap without."], "caution": "Some of these results are doubtful; see the notes after them.", "structure": {"cell": {"a": 5.991, "b": 6.029, "c": 6.625}, "sites": [["Ag", "2e", 0, 0, 0.25], ["H", "2d", 0.5, 0, 0], ["I", "4q", 0.2948, 0.2463, 0]], "relaxed_in": "r²SCAN+rVV10", "starting_structure": "a calculated one from the Alexandria database"}, "values": {"refractive_index_at_long_wavelengths": 2.14, "electronic_permittivity": 4.59, "refractive_index_at_589_nm": 2.23, "refractive_index_at_589_nm_by_polarisation": {"along a": 2.31, "along b": 2.31, "along c": 2.07}, "birefringence_at_long_wavelengths": 0.214, "birefringence_at_589_nm": 0.248, "abbe_number": 17, "onset_of_direct_absorption_at_1_per_μm_eV": 3.7, "onset_above_band_gap_eV": 0.07, "onset_of_direct_absorption_at_10_per_μm_eV": 4.45, "direct_absorption_at_589_nm_per_μm": 0, "efficiency_of_an_ideal_solar_cell_0.5_μm_thick_by_direct_absorption_percent": 0.6}, "ground_state": {"method": "r²SCAN+rVV10", "program": "dft", "energy_above_hull_meV_per_atom": 42, "magnetic_order": "none"}, "notes_on_the_results": {"notes": ["Every transition is moved up by 0.65 eV, which makes the least direct gap 3.62 eV, as in HSE06. That is also its band gap.", "The transition across r²SCAN+rVV10's least direct gap, at Γ, is allowed: its Kane energy 2|p|²/m is 2.35 eV, as a mean over polarisations (0.00 along a, 7.0 along b and 0.00 along c). Another strong transition lies only 0.04 eV higher, and isn't counted.", "Some polarisation reaches 1 per μm at 3.65 eV, and at 4.14 eV all of them do, a spread of 0.49 eV. By axis, it is first reached at 4.14 eV along a, 3.65 eV along b and 3.69 eV along c.", "Up to 11 eV, the mean ε₂, smoothed by 0.1 eV, has peaks of 9.0 at 5.5 eV and 6.9 at 8.0 eV.", "Spin–orbit coupling, which is left out, narrows the least direct gap by 0.30 eV, and may move the onsets by as much."]}, "run_times": {"this_property": ["HSE06 single point with band energies (8 atoms, 54 k-points, bands at 7 k-points): 28 s on 16 vCPUs (Intel Xeon).", "r²SCAN+rVV10 single point with independent-particle optics (8 atoms, 96 k-points, 48-point k-mesh for the optics, 97 bands, k·p interpolation between the k-points): 65 s on 4 vCPUs (Intel Xeon).", "r²SCAN+rVV10 single point with independent-particle optics (8 atoms, 96 k-points, 1 k-point for the optics, 19 empty bands): 29 s on 4 vCPUs (Intel Xeon).", "Together these used 14 vCPU-minutes."]}}